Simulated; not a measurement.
{"formula": "K3Au3Sb2", "space_group": "R-3m", "property": "point defect", "of": {"defect": "Te on Sb's site"}, "method": {"name": "HSE06 supercell at one k-point, with the atoms held where r²SCAN+rVV10 left them after a search in PBEsol, and corrected for its size", "program": "VASP 6.6.1, with our DFT code for the band gap and the permittivities, and pydefect 0.10.1 for the correction"}, "notes": ["Charges from +1 to −1 were calculated, in a supercell of 48 atoms whose images lie 11.8 Å apart. There, at one mean-value k-point, away from Γ, VASP relaxed ten defect structures with PBEsol, and then, with r²SCAN+rVV10, the best at each charge that the defect held. A relaxation stops, often at its first step in the second functional, once it is predicted to gain under 4 meV more in the first or 8 meV in the second, and that gain is counted. One that runs out of steps may have up to 50 meV left. The size correction (after Kumagai and Oba) uses a static permittivity of 14.5 to 17.2 by axis.", "Only the nearest neighbours are listed, so longer bonds may be left out.", "A shallow level's depth isn't the hybrid's own, since the model takes its mass and permittivity from the study in r²SCAN.", "The remaining notes are on the crystal's structure and ground state.", "Without spin–orbit coupling, a narrow gap in r²SCAN+rVV10 of a compound of Sb, Te, Hg or Tl can be too wide as well as too narrow.", "With spin–orbit coupling a gap in r²SCAN+rVV10 is usually too narrow, so it needn't be nearer the real one than the gap without."], "structure": {"cell": {"a": 6.154, "c": 21.542}, "sites": [["K", "3a", 0, 0, 0], ["K", "6c", 0, 0, 0.4204], ["Au", "9d", 0.5, 0, 0.5], ["Sb", "6c", 0, 0, 0.2599]], "relaxed_in": "r²SCAN+rVV10", "starting_structure": "a measured one from the Crystallography Open Database"}, "values": {"host_band_gap_eV": 1.39, "stable_charges": [1, 0], "transition_levels": [{"charges": "+1/0", "above_valence_band_eV": 1.38, "below_conduction_band_eV": 0.01, "kind": "shallow donor"}]}, "ground_state": {"method": "r²SCAN+rVV10", "program": "our DFT code", "energy_above_hull_meV_per_atom": 0, "magnetic_order": "none"}, "notes_on_the_results": {"notes": ["VASP then ran HSE06 on three of the defect's structures and on the perfect cell, with the atoms held. Those are the states that were stable in r²SCAN or might become so, and the hybrid hasn't tested any other charge. The valence-band top is the perfect cell's highest level, moved by r²SCAN's step from its k-point to the true top, and the gap of 1.4 eV is HSE06's by our DFT code. These values leave out spin–orbit coupling, which narrows the ground state's gap by 0.31 eV.", "As the Fermi level rises through the gap, the defect's charge goes from +1 to 0. (+1/0) is shallow: no deeper state of its electron was found, and a hydrogen-like model with a calculated band mass of 0.22 free-electron masses binds it by roughly 0.013 eV. No negative state was found to be stable in the gap (though the crossing (+1/−1) lies only 0.18 eV inside the conduction band).", "Counting from the valence-band top, the study from r²SCAN+rVV10's energies, in the same gap, has (+1/0) shallow, about 0.013 eV from the conduction-band bottom by a hydrogen-like model.", "At a charge of +1, it has 3 Au at 2.74 Å and 4 K at 3.45 to 3.58 Å, where Sb had 3 Au at 2.68 Å and 4 K at 3.46 to 3.57 Å."], "on_the_method": {"known_error": "Twenty donors' levels were 0.13 eV from measured ones on average, but the eight deeper than 0.1 eV were 0.3 off and the worst 1.2."}}, "run_times": {"this_property": ["Our DFT code, r²SCAN single point, 2 runs (8 atoms): 7 s (50 k-points) and 10 s (196 k-points) on 4 vCPUs (AMD EPYC).", "Our DFT code, r²SCAN single point with band energies, 2 runs (8 atoms, 50 k-points): 9 s (bands at 26 k-points) and 13 s (bands at 48 k-points) on 4 vCPUs (AMD EPYC).", "Our DFT code, HSE06 single point with band energies (8 atoms, 108 k-points, bands at 2 k-points): 86 s on 16 vCPUs (Intel Xeon).", "Our DFT code, r²SCAN single point with band energies (8 atoms, 108 k-points, bands at 4 k-points): 8 s on 4 vCPUs (Intel Xeon).", "Our DFT code, r²SCAN DFPT Γ-point phonons, permittivity and Born charges with their ground state (8 atoms, 108 k-points, 7×7×7 k-mesh for the density and further k-points of its own for the field's response): 2.6 min on 16 vCPUs (Intel Xeon).", "pydefect, finite-size charge corrections, 12 runs: 2 to 3 s each on 4 vCPUs, summing to 30 s.", "Its runs, timed or not, include those on the perfect crystal, and the semilocal search for the defect's structures."]}}